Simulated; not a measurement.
{"formula": "La2NiCuGe4", "space_group": "Amm2", "property": "surface energy and work function", "of": {"face": "(0 0 1)", "terminations": ["half a plane of Ge, with Ge at 1.41 Å and La at 2.44 Å beneath it as cut", "half a plane of Ge, with La at 1.23 Å beneath it as cut"]}, "method": {"name": "r²SCAN on a slab", "program": "dft", "known_error": "In our r²SCAN tests, work functions were 0.2 eV too low on average and up to 0.7 (37 faces of 16 crystals), and five elements' mean surface energies within 21% of measurement; compounds' are untested."}, "notes": ["The surface stress is rough: in our test on one face of a metal, it went from 0.8 to 1.9 N/m with the mesh and the thickness.", "The cut leaves half of one plane on each side, and a face that ends in a whole plane can have very different values.", "The cut breaks 27.1 La–Ge (3.27 to 3.42 Å), 5.4 Ge–Ge (2.55 Å) and 2.7 Cu–Ge (2.39 Å) bonds per nm², for the two new faces together.", "The slab's two sides differ, so its energy and stress are their means, and any pair of numbers is in the order of the terminations.", "The slab is bare and stoichiometric. A learned potential (PET-OMat) chose its cut and starting positions, from which r²SCAN relaxed it, with its middle held. A reconstruction may have been missed, and no other thickness was tried."], "structure": {"cell": {"a": 4.252, "b": 4.345, "c": 17.043}, "sites": [["La", "2a", 0, 0, 0], ["La", "2b", 0.5, 0, 0.2154], ["Ni", "2a", 0, 0, 0.794], ["Cu", "2b", 0.5, 0, 0.432], ["Ge", "2a", 0, 0, 0.3569], ["Ge", "2a", 0, 0, 0.655], ["Ge", "2b", 0.5, 0, 0.572], ["Ge", "2b", 0.5, 0, 0.8578]], "relaxed_in": "r²SCAN", "starting_structure": "a calculated one from the Open Quantum Materials Database", "slab": {"atoms": 32, "thickness_A": 17.0, "surface_cell": {"a": 6.08, "b": 6.08, "gamma": 88.8}}}, "values": {"mean_surface_energy_J_per_m2": 1.43, "work_function_eV": [5.07, 4.2], "mean_tensile_surface_stress_averaged_over_directions_N_per_m": 0.4, "outer_atoms_move_out_from_slab_middle_A": [{"Ge": -0.05}, {"Ge": -0.17}]}, "ground_state": {"method": "r²SCAN", "program": "dft", "energy_above_hull_meV_per_atom": 0, "magnetic_order": "none"}, "notes_on_the_results": {"notes": ["Another cut of this face gives 1.5 J/m², as the mean of its two sides."]}, "run_times": {"this_property": ["The learned potential PET-OMat, first guess at the structure, which DFT may not use (8 atoms): 8 s on 4 vCPUs (Intel Xeon).", "The learned potential PET-OMat, screening and relaxations of candidate slabs, 3 runs (at most 112 atoms): from 30 s (1 face) to 3.6 min (13 faces) on 16 vCPUs (AMD EPYC), summing to 5.0 min.", "r²SCAN relaxation in a fixed cell, 4 runs (cell with vacuum): from 57 s (32 atoms, 36 k-points, 7 steps) to 2.5 min (32 atoms, 24 k-points, 5 steps) on 16 vCPUs, summing to 6.3 min.", "r²SCAN single point, 8 runs: from 25 s (8 atoms, 1,456 k-points) to 85 s (32 atoms, 54 k-points, cell with vacuum) on 16 vCPUs, summing to 7.6 min.", "Together these used 5.0 vCPU-hours.", "These runs were for 4 cuts of its faces together."]}}